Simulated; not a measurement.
{"formula": "C5H4ClNO2", "space_group": "P2_1/c", "property": "refractive index and optical absorption", "method": {"name": "r²SCAN+rVV10 by independent particles, moved to HSE06's gap, without excitons, local fields, phonons or spin–orbit coupling", "program": "dft", "known_error": "In our tests on three crystals of molecules or rare-gas atoms the refractive index was 6 to 9% too high, partly because their relaxed cells are denser than the measured ones."}, "notes": ["Local fields, which are strong in a molecule or a molecular ion, would lower the index most along its bonds, and can halve the birefringence, though they hardly changed a carbonate's.", "The onsets rest on HSE06's gap, which is too narrow in such crystals, and leave out excitons, which lower a real edge and so take back much of that error, or reverse it. In our two tests, that gap lay 0.3 and 0.4 eV above the measured edge of absorption.", "The remaining notes are on the crystal's structure and ground state.", "In a crystal of molecules, the gap in r²SCAN+rVV10 was typically 35 to 45% narrower than by G₀W₀ in our tests."], "values": {"refractive_index_at_long_wavelengths": 1.83, "electronic_permittivity": 3.42, "refractive_index_at_589_nm": 1.91, "refractive_index_at_589_nm_by_polarisation": {"along c": 1.59, "along b": 1.78, "perpendicular to the bc plane": 2.35}, "birefringence_at_long_wavelengths": 0.608, "birefringence_at_589_nm": 0.766, "abbe_number": 13, "onset_of_direct_absorption_at_1_per_μm_eV": 3.78, "onset_above_band_gap_eV": 0.07, "onset_of_direct_absorption_at_10_per_μm_eV": 3.8, "direct_absorption_at_589_nm_per_μm": 0, "efficiency_of_an_ideal_solar_cell_0.5_μm_thick_by_direct_absorption_percent": 0.3}, "structure": {"cell": {"a": 9.203, "b": 4.965, "c": 13.536, "beta": 116.32}, "sites": [["C", "4e", 0.0139, 0.1072, 0.1624], ["C", "4e", 0.0634, 0.6272, 0.6326], ["C", "4e", 0.1577, 0.6024, 0.3858], ["C", "4e", 0.2015, 0.1351, 0.9419], ["C", "4e", 0.2138, 0.7485, 0.6511], ["H", "4e", 0.0928, 0.2625, 0.2136], ["H", "4e", 0.2095, 0.5544, 0.1154], ["H", "4e", 0.2383, 0.7529, 0.3806], ["H", "4e", 0.4669, 0.1776, 0.271], ["O", "4e", 0.0719, 0.2215, 0.4324], ["O", "4e", 0.3572, 0.0984, 0.2511], ["N", "4e", 0.3571, 0.6494, 0.705], ["Cl", "4e", 0.3843, 0.225, 0.5193]], "relaxed_in": "r²SCAN+rVV10", "starting_structure": "a measured one from the Crystallography Open Database"}, "ground_state": {"method": "r²SCAN+rVV10", "program": "dft", "energy_above_hull_meV_per_atom": 490, "magnetic_order": "none"}, "notes_on_the_results": {"notes": ["Every transition is moved up by 0.82 eV, which makes the least direct gap 3.78 eV, as in HSE06. The band gap in HSE06 is 3.71 eV, and without phonons nothing is absorbed between the two.", "The transition across r²SCAN+rVV10's least direct gap, at Γ, is forbidden or nearly so: its Kane energy 2|p|²/m is under 0.01 eV. The first transition at that point whose mean Kane energy is 1 eV or more lies 0.05 eV higher. But absorption is strong just above that gap, so the transition across the least direct gap doesn't describe the edge.", "Some polarisation reaches 1 per μm at 3.78 eV, and at 3.98 eV all of them do, a spread of 0.20 eV. The first polarisation lies nearly perpendicular to the bc plane and the last at 3° from c, 87° apart.", "Up to 11 eV, the mean ε₂, smoothed by 0.1 eV, has peaks of 7.9 at 3.9 eV, 2.8 at 6.2 eV, 2.4 at 7.8 eV and 1.6 at 9.4 eV.", "The mean indices, the absorption, its onsets and the efficiency are from n and k averaged over the three principal polarisations, whose permittivities are the eigenvalues of the complex tensor. The electronic permittivity is the mean of those eigenvalues in the static limit, and so needn't be the mean index squared.", "At photon energies where a polarisation has a negative ε₁ and an ε₂ under 0.05, it reflects light and hardly absorbs it, so its k counts as zero in the absorption, the onsets and the efficiency.", "The remaining notes are on the crystal's structure and ground state.", "Its volume ends 8% smaller than in the measured structure from which it began. The calculation leaves out thermal and zero-point expansion.", "Another structure of this formula, in space group P2_1/c too, made of separate C₅H₄O₂NCl molecules whose atoms are bonded differently, lies 214 meV per atom below the crystal."]}, "run_times": {"this_property": ["HSE06 single point with band energies (52 atoms, 18 k-points, bands at 7 k-points): 31 s on 16 vCPUs (AMD EPYC).", "r²SCAN+rVV10 single point with independent-particle optics (52 atoms, 30 k-points, 227 bands, k·p interpolation between the k-points): 35 s on 16 vCPUs (AMD EPYC).", "r²SCAN+rVV10 single point with independent-particle optics (52 atoms, 30 k-points, 1 k-point for the optics, 75 empty bands): 27 s on 16 vCPUs (AMD EPYC).", "Together these used 25 vCPU-minutes."]}}